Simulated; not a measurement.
{"title": "On bare MgO(100), one Mg atom takes 1 dmae", "sort": "removal by an acid", "process": "A model of a step in thermal atomic layer etching. Materials and reagents are varied systematically, so this pair needn't be a known or workable etch.", "surface": "bare MgO(100). The reacting atom is one of the top Mg atoms, chosen for its low coordination. It starts with 5 O as neighbours.", "notation": "Each energy is that of its equation's right side less the left, so it's negative where energy is released. What isn't in square brackets is a gas. dmae is 2-dimethylaminoethoxide.", "series": [{"series": "On oxides, a metal atom takes 1 dmae", "what_changes": "the surface", "here": "bare MgO(100)"}, {"series": "On the (100) face of a rock-salt oxide, a metal atom takes 1 dmae", "what_changes": "the compound", "here": "MgO"}, {"series": "On bare MgO(100), one Mg atom takes 1 of an anionic ligand", "what_changes": "the ligand", "here": "dmae"}, {"series": "On bare MgO(100), one Mg atom takes one dmae after another", "what_changes": "their number", "here": 1}], "method": {"slab": "The slab was cut from the bulk crystal, with 3 planes, of which the lowest is held. Its back is bare and relaxed. For this record DFT relaxed all but the 32 held atoms of the slab's 96 (Mg₄₈O₄₈), in a periodic cell of 11.87 by 11.87 Å at 90° (1.41 nm²) that is 25 Å high.", "dft": "Plane-wave PAW DFT in our DFT code, with a cutoff of 570 eV (around which the plane waves fade out), the Γ point alone, Gaussian smearing of 0.02 eV and a dipole correction. Each gas is one molecule in a box, at the same cutoff. Structures were converged on r²SCAN+rVV10's own forces, to 0.03 eV/Å unless a doubt says otherwise, by our optimiser, in which a learned potential only chooses the next point. Each energy is then a single point with a search for lower electronic states, magnetic ones included. The values in HSE06-D3(BJ), rev-vdW-DF2, RPBE and ωB97M-V are such single points on r²SCAN+rVV10's structures, and not those methods' own minima or saddles. RPBE has no dispersion term, so can put a state that dispersion binds, as it does a large adsorbed molecule, far too high.", "search": "Each changed surface was searched with the potential PET-MAD-S 1.6, learned from r²SCAN without spin, with D3(BJ) added, in 432 relaxations from random starts, short hot dynamics, ligands placed anew, hops of anions and hops of protons. Only forms in which every ligand is whole and bonded to the reacting atom, and no other metal atom has moved by over 1.6 Å, were counted. Those counts include a deeper search, from new starts and with more moves of anions, for the surface with 1 dmae on its Mg atom and 1 H on its O atoms. Molecules' shapes and spins were searched with the learned potential OrbMol-v2. DFT relaxed the lowest one or few of each, and its own lowest is given. A lower form may exist."}, "known_errors": ["This sort missed our check against whether acetylacetone etches oxide powders continuously, a little or not at all, which tests only an order. Over 9 cases, the energy of an atom's whole removal from one flat face in r²SCAN+rVV10 put 7 of 20 like pairs (35%) in the measured order, where the mark was 75% and chance gives 50%. So these energies alone don't tell which oxides an acid etches. No other acid was tested. Split afterwards, 4 of 6 pairs of one valence were right, but only 3 of the other 14. The likely reason is that these energies lack the entropy of the gas that is used up, and so favour a metal that takes more ligands.", "A search with twice the effort and another seed led DFT to a form of one of the changed surfaces over 0.1 eV lower in 11 of 46 repeated cases (by up to 1.33 eV). Those repeats were made without any deeper search. On halides, slabs with 1.5 to 2.1 times the atoms changed 12 cases' energies by 0.076 eV on average (2.1% of their mean size), and by at most 0.22. VASP, on the same structures and where it found the same total moments, changed 26 cases' energies by 0.035 eV on average (1.3% of their mean size), and by at most 0.18. A finer k-mesh changed 24 cases' energies by 0.007 eV on average (0.2% of their mean size), and by at most 0.08.", "With two or more ligands on the atom, one search alone can miss a far lower form. ", "Molecules and crystals passed our check of the changes between like cases, against measured or tabulated enthalpies, which include the vibrations that these energies lack. r²SCAN+rVV10's mean errors, with their shares of the enthalpies' mean size, were 0.17 eV (5%) for 19 sublimations of halides, 0.10 eV (9%) for 13 gaseous dimers and adducts, 0.31 eV (33%) for 9 gas reactions that each exchange two to four F for Cl (half of it from InF₃ alone) and 0.33 eV (35%) for 4 reactions that form gaseous acetylacetonates. In the first two groups its values mostly lie above the enthalpies. On r²SCAN+rVV10's structures the four shares were 4, 8, 50 and 52% in HSE06-D3(BJ); 11, 10, 39 and 46% in rev-vdW-DF2; 43, 42, 41 and 53% in RPBE; 4, 5, 35 and 24% in ωB97M-V.", "Energies are electronic ones, extrapolated to no smearing, with no zero-point, thermal or entropy terms and no spin–orbit coupling. They hold for this slab and coverage, and the slab's size wasn't varied for this case.", "These are differences between minima. No barrier was calculated, nor any decomposition of the ligands, and each gas is the one written molecule, though some would condense or form larger ones."], "values": [{"quantity": "energy to take up the last ligand from its acid", "definition": "[the starting surface] + Hdmae → [the surface with 1 dmae on its Mg atom and 1 H on its O atoms]", "eV": {"r²SCAN+rVV10": -1.12, "HSE06-D3(BJ)": -1.24, "rev-vdW-DF2": -0.85, "RPBE": 0.31, "ωB97M-V": -1.05}, "agreement": "The 4 methods with dispersion agree on the sign, and span 0.39 eV, or 35% of r²SCAN+rVV10's value. RPBE, without dispersion, has the opposite sign to r²SCAN+rVV10."}], "states": {"about": "All of these are r²SCAN+rVV10's, unless a key names another method. An atom's number is its place in the cell, and a bonded neighbour is any atom within about 1.3 times the sum of the covalent radii. A slab's gap and edges are those of the whole thin slab at its k-points, surface states and underside included, so they aren't the material's own. The dipole is the whole cell's, and is positive where its positive end is on top. Numbers differ from state to state. Positions are those of the reacting atom, its ligands and their bonded neighbours, or of the atoms around a vacancy, with the vacuum along +z.", "each": [{"state": "the starting surface", "formula": "Mg₄₈O₄₈", "bonded_neighbours_Å": {"Mg74": "O58 2.08, O90 2.10, O89 2.10, O85 2.10, O86 2.10"}, "bonds_that_tie_it_to_the_surface_Å": {"Mg74": [2.08, 2.1, 2.1, 2.1, 2.1]}, "bader_charges_e": {"Mg74": 1.74}, "gap_eV": {"r²SCAN+rVV10": 4.09, "HSE06-D3(BJ)": 4.89}, "band_edges_from_the_vacuum_eV": {"r²SCAN+rVV10": {"highest_filled": -5.45, "lowest_empty": -1.36}, "HSE06-D3(BJ)": {"highest_filled": -6.1, "lowest_empty": -1.22}}, "dipole_e_Å": 0.0, "positions_Å": "O58 5.91 2.96 8.12; Mg74 5.91 2.96 10.20; O85 4.43 1.48 10.24; O86 4.43 4.44 10.24; O89 7.40 1.48 10.24; O90 7.40 4.44 10.24"}, {"state": "the surface with 1 dmae on its Mg atom and 1 H on its O atoms", "formula": "Mg₄₈C₄H₁₁NO₄₉", "other_starts_relaxed_by_dft_lie_higher_by_eV": [0.0, 0.12, 0.12], "bonded_neighbours_Å": {"Mg74": "O86 2.06, O90 2.12, O85 2.13, O89 2.19, O58 2.22, N100 2.41", "H113": "O89 1.06, Mg73 2.10"}, "bonds_that_tie_it_to_the_surface_Å": {"Mg74": [2.06, 2.12, 2.13, 2.19, 2.22]}, "ligands'_bonds_to_metal_atoms_Å": ["dmae: O97–Mg73 2.00, N100–Mg74 2.41"], "rise_from_its_starting_place_Å": 0.17, "bader_charges_e": {"Mg74": 1.75, "O97": -1.33, "N100": -1.08, "sum over the ligands": -0.85}, "gap_eV": {"r²SCAN+rVV10": 3.93, "HSE06-D3(BJ)": 4.8}, "band_edges_from_the_vacuum_eV": {"r²SCAN+rVV10": {"highest_filled": -5.18, "lowest_empty": -1.25}, "HSE06-D3(BJ)": {"highest_filled": -5.92, "lowest_empty": -1.12}}, "dipole_e_Å": 0.06, "positions_Å": "O58 5.93 2.95 8.15; Mg73 5.82 -0.12 10.38; Mg74 5.88 3.03 10.37; O85 4.41 1.48 10.24; O86 4.41 4.46 10.22; O89 7.50 1.55 10.32; O90 7.42 4.47 10.23; O97 6.52 0.36 12.19; C98 6.00 0.75 13.41; C99 5.30 2.11 13.40; N100 6.09 3.18 12.76; C101 5.50 4.47 13.12; C102 7.48 3.18 13.24; H103 5.25 0.03 13.78; H104 6.79 0.77 14.18; H105 5.08 2.39 14.45; H106 4.36 2.04 12.86; H107 5.52 4.62 14.21; H108 4.48 4.53 12.76; H109 6.08 5.28 12.67; H110 8.01 4.01 12.77; H111 7.54 3.30 14.33; H112 7.98 2.25 12.97; H113 7.18 1.22 11.27"}, {"state": "Hdmae", "formula": "C₄H₁₁NO", "bonded_neighbours_Å": {"H1": "O2 0.97"}, "bader_charges_e": {"H1": 0.57, "O2": -1.14, "N5": -1.05}}]}, "run_times": ["r²SCAN+rVV10 relaxation in our DFT code, with the learned potential PET-MAD choosing the steps, 5 runs (96 to 113 atoms): 31 to 93 s each on 16 vCPUs (AMD EPYC, Intel Xeon).", "r²SCAN+rVV10 single point in our DFT code, with a search for lower electronic states, 5 runs (96 to 113 atoms): 44 to 309 s each on 16 vCPUs (AMD EPYC, Intel Xeon).", "search for low forms with the learned potential PET-MAD and D3(BJ), 4 runs (97 to 113 atoms): 832 to 2,371 s each on 16 vCPUs (AMD EPYC, Intel Xeon).", "search for low forms with the learned potential PET-MAD and D3(BJ) (96 atoms): 1,757 s on 32 vCPUs (AMD EPYC).", "rev-vdW-DF2 single point in our DFT code, with a search for lower electronic states, 2 runs (96 to 113 atoms): 24 to 87 s each on 16 vCPUs (AMD EPYC, Intel Xeon).", "RPBE single point in our DFT code, with a search for lower electronic states, 2 runs (96 to 113 atoms): 19 to 34 s each on 16 vCPUs (AMD EPYC, Intel Xeon).", "HSE06-D3(BJ) single point in our DFT code, with a search for lower electronic states, 2 runs (96 to 113 atoms): 13 to 15 s each on one H100.", "ωB97M-V single point in our DFT code, with a search for lower electronic states (96 atoms): 21 s on one H200.", "ωB97M-V single point in our DFT code, with a search for lower electronic states (113 atoms): 29 s on one H100.", "search for a molecule's low forms with the learned potential OrbMol-v2 (17 atoms): 43 s on 8 vCPUs (AMD EPYC).", "r²SCAN+rVV10 relaxation of a molecule in our DFT code, with the learned potential OrbMol-v2 choosing the steps (17 atoms): 22 s on 16 vCPUs (AMD EPYC).", "r²SCAN+rVV10 single point of a molecule in our DFT code, with a search for lower electronic states (17 atoms): 51 s on 8 vCPUs (AMD EPYC).", "rev-vdW-DF2 single point of a molecule in our DFT code, with a search for lower electronic states (17 atoms): 31 s on 8 vCPUs (AMD EPYC).", "RPBE single point of a molecule in our DFT code, with a search for lower electronic states (17 atoms): 18 s on 8 vCPUs (AMD EPYC).", "HSE06-D3(BJ) single point of a molecule in our DFT code, with a search for lower electronic states (17 atoms): 17 s on one H200.", "ωB97M-V single point of a molecule in our DFT code, with a search for lower electronic states (17 atoms): 19 s on one H200."]}